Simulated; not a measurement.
{"formula": "C24H28N4O14", "space_group": "P1", "property": "orbital make-up of the electronic states", "method": {"name": "r²SCAN+rVV10, with Löwdin's projections of the states", "program": "our DFT code", "known_error": "In our tests on 61 crystals, our DFT code and VASP agreed within 0.05 eV on a centre and 1 point on a share nine times in ten, but another choice of orbitals often changes a share by 10 to 60% of itself, and typically moves a centre by 0.1 eV, or by 0.3 for an early metal's d and 0.7 for a metal's p."}, "notes": ["Our DFT code projects the states on free atoms' orbitals, made orthogonal by Löwdin's method, and our own script averages over energy, so counts and shares are approximate.", "A shell's centre is the mean energy of the middle 80% of its filled states, over all its element's atoms, and its marks are the means around their 10% and 90% points. Its count includes its share of the bonds, so a formally empty shell has one too.", "Energies are from the valence-band top, and states are counted down to −12 eV. A shell may have gaps between its marks, so its centre is a mean and needn't be a level. Weight in a distant band can pull a mark far out, and the centre too.", "The shares of the highest filled and the lowest empty state are means over any states that are degenerate with them. Those within 0.3 eV can differ, since a flatter band nearby can outweigh that state.", "The rest of the states lies in shells that aren't named, such as most elements' outer s, or in no orbital, as between the atoms."], "caution": "Some of these results are doubtful; see the notes after them.", "structure": {"cell": {"a": 5.042, "b": 7.052, "c": 17.073, "alpha": 94.23, "beta": 94.13, "gamma": 96.7}, "sites": [["C", "1a", 0, 0, 0], ["C", "1a", 0.0061, 0.5248, 0.9023], ["C", "1a", 0.0138, 0.9219, 0.1298], ["C", "1a", 0.0489, 0.5236, 0.9833], ["C", "1a", 0.1478, 0.0363, 0.0701], ["C", "1a", 0.1808, 0.4296, 0.3499], ["C", "1a", 0.1953, 0.2346, 0.4689], ["C", "1a", 0.2698, 0.777, 0.5582], ["C", "1a", 0.3129, 0.7876, 0.6396], ["C", "1a", 0.332, 0.3011, 0.5398], ["C", "1a", 0.3447, 0.506, 0.2853], ["C", "1a", 0.3477, 0.3214, 0.4052], ["C", "1a", 0.4629, 0.8669, 0.5156], ["C", "1a", 0.5487, 0.8867, 0.6769], ["C", "1a", 0.5666, 0.4217, 0.5261], ["C", "1a", 0.5815, 0.3387, 0.9097], ["C", "1a", 0.6135, 0.9004, 0.7636], ["C", "1a", 0.7008, 0.4269, 0.7782], ["C", "1a", 0.734, 0.9752, 0.6311], ["C", "1a", 0.7583, 0.8803, 0.0121], ["C", "1a", 0.7672, 0.4317, 0.8645], ["C", "1a", 0.7753, 0.905, 0.2529], ["C", "1a", 0.8529, 0.4273, 0.0235], ["C", "1a", 0.9517, 0.0355, 0.2046], ["H", "1a", 0.0175, 0.3229, 0.3228], ["H", "1a", 0.0941, 0.4321, 0.7529], ["H", "1a", 0.0541, 0.4395, 0.2041], ["H", "1a", 0.1446, 0.0848, 0.2381], ["H", "1a", 0.1286, 0.8064, 0.147], ["H", "1a", 0.1565, 0.5992, 0.8695], ["H", "1a", 0.0915, 0.6963, 0.5283], ["H", "1a", 0.1636, 0.7161, 0.6736], ["H", "1a", 0.2309, 0.5973, 0.0143], ["H", "1a", 0.2189, 0.8912, 0.7877], ["H", "1a", 0.3712, 0.3269, 0.6553], ["H", "1a", 0.4513, 0.2213, 0.0413], ["H", "1a", 0.4323, 0.2099, 0.3701], ["H", "1a", 0.3943, 0.2629, 0.8828], ["H", "1a", 0.4764, 0.4005, 0.2663], ["H", "1a", 0.4441, 0.863, 0.4518], ["H", "1a", 0.4553, 0.8886, 0.8687], ["H", "1a", 0.4702, 0.6372, 0.309], ["H", "1a", 0.5987, 0.8406, 0.2151], ["H", "1a", 0.6563, 0.166, 0.1612], ["H", "1a", 0.8209, 0.0358, 0.361], ["H", "1a", 0.8571, 0.4416, 0.6725], ["H", "1a", 0.8881, 0.7893, 0.2708], ["H", "1a", 0.8782, 0.4211, 0.0867], ["H", "1a", 0.9201, 0.0577, 0.6551], ["H", "1a", 0.8308, 0.0356, 0.5164], ["H", "1a", 0.9047, 0.5328, 0.4089], ["H", "1a", 0.9446, 0.0013, 0.886], ["O", "1a", 0.0574, 0.071, 0.9314], ["O", "1a", 0.0725, 0.5832, 0.3893], ["O", "1a", 0.1803, 0.5532, 0.2202], ["O", "1a", 0.2648, 0.2476, 0.6112], ["O", "1a", 0.372, 0.151, 0.0892], ["O", "1a", 0.4616, 0.4119, 0.7509], ["O", "1a", 0.5651, 0.8226, 0.9654], ["O", "1a", 0.5715, 0.4454, 0.4469], ["O", "1a", 0.6793, 1.0041, 0.318], ["O", "1a", 0.7501, 0.5018, 0.5728], ["O", "1a", 0.765, 0.8326, 0.0879], ["O", "1a", 0.8352, 0.2028, 0.1875], ["O", "1a", 0.853, 0.9216, 0.7907], ["O", "1a", 0.9826, 0.1161, 0.4532], ["N", "1a", 0.4117, 0.8897, 0.8092], ["N", "1a", 0.6244, 0.3354, 0.9874], ["N", "1a", 0.6866, 0.9636, 0.5529], ["N", "1a", 0.9018, 0.4377, 0.7319]], "relaxed_in": "r²SCAN+rVV10", "starting_structure": "a measured one from the Crystallography Open Database"}, "values": {"filled_shells": {"C 2p": {"electrons_per_atom": 2.4, "centre_eV": -6.17, "lower_mark_eV": -9.8, "upper_mark_eV": -2.3}, "H 1s": {"electrons_per_atom": 0.5, "centre_eV": -7.06, "lower_mark_eV": -10.7, "upper_mark_eV": -3.2}, "O 2p": {"electrons_per_atom": 4.6, "centre_eV": -4.71, "lower_mark_eV": -9.2, "upper_mark_eV": -1.7}, "N 2p": {"electrons_per_atom": 3.6, "centre_eV": -6.3, "lower_mark_eV": -10.6, "upper_mark_eV": -2.4}}, "shares_within_0.3_eV_of_the_valence_band_top_percent": {"O 2p": 52, "C 2p": 44, "H 1s": 1, "the rest": 3}, "shares_within_0.3_eV_of_the_conduction_band_bottom_percent": {"C 2p": 74, "N 2p": 17, "O 2p": 5, "the rest": 4}, "shares_of_the_highest_filled_state_percent": {"O 2p": 52, "C 2p": 44, "H 1s": 1, "the rest": 3}, "shares_of_the_lowest_empty_state_percent": {"C 2p": 71, "N 2p": 21, "O 2p": 3, "the rest": 4}}, "ground_state": {"method": "r²SCAN+rVV10", "program": "our DFT code", "energy_above_hull_meV_per_atom": 219, "magnetic_order": "none"}, "notes_on_the_results": {"notes": ["What a shell has below the lowest energy that is counted, as in the 2s bands of N, O and F, is left out, so its count can be short. That limit may run through a band here, so the marks and centres of H 1s and N 2p may depend on it.", "The remaining notes are on the crystal's structure and ground state.", "In our tests on crystals of molecules, so narrow a gap in r²SCAN+rVV10 was typically 25 to 40% narrower than HSE06's, which may itself be too narrow."]}, "run_times": {"this_property": ["Our DFT code, r²SCAN+rVV10 single point with density of states (70 atoms, 60 k-points, 352-point k-mesh for the density of states): 4.8 min on 16 vCPUs (AMD EPYC)."]}}